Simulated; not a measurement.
{"formula": "Ba5AlIr2O11", "space_group": "Pnma", "property": "Bader charges", "method": {"name": "r²SCAN, with Bader's analysis of the density", "program": "our DFT code", "known_error": "In our tests on over 100 crystals, our DFT code's and VASP's mean charges of an element differed by 0.01 e in the median, and by about 0.3 e at most, in perchlorates, where our DFT code's match a calculation with all the electrons."}, "notes": ["Sites are numbered by element in the order of the structure's list, and are given only where an element's atoms differ by 0.05 e or more.", "A Bader charge is not an oxidation state: in a salt it's usually smaller, and in an alloy it also counts how the atoms share the space.", "Our own script averages the atoms' charges, and gives any maximum of the density on a bond between two like atoms of a non-metal or metalloid to those atoms.", "The values leave out spin–orbit coupling.", "The remaining notes are on the crystal's structure and ground state.", "The magnetic orders were compared without spin–orbit coupling, which is strong on Ir, and can change which is lowest.", "r²SCAN can choose the wrong magnetic order, or give one to a crystal that really has none."], "caution": "The crystal's structure or ground state is in some doubt; see the notes after the results.", "structure": {"cell": {"a": 18.73, "b": 5.75, "c": 11.14}, "sites": [["Ba", "4c", 0.0266, 0.25, 0.1045], ["Ba", "4c", 0.0754, 0.25, 0.4699], ["Ba", "4c", 0.248, 0.25, 0.8692], ["Ba", "4c", 0.3268, 0.25, 0.5426], ["Ba", "4c", 0.3609, 0.25, 0.1863], ["Al", "4c", 0.1876, 0.25, 0.2349], ["Ir", "4c", 0.0622, 0.25, 0.7867], ["Ir", "4c", 0.4368, 0.25, 0.7923], ["O", "4c", 0.1496, 0.25, 0.6863], ["O", "4c", 0.2275, 0.25, 0.0938], ["O", "4c", 0.247, 0.25, 0.3542], ["O", "4c", 0.3977, 0.25, 0.9537], ["O", "4c", 0.4689, 0.25, 0.615], ["O", "8d", 0.0147, 0.0177, 0.6711], ["O", "8d", 0.1005, 0.0161, 0.8909], ["O", "8d", 0.1345, -0.0017, 0.246]], "relaxed_in": "r²SCAN", "starting_structure": "a measured one from the Crystallography Open Database"}, "values": {"mean_charges_e": {"Ba": 1.59, "Al": 2.54, "Ir": 1.78, "O": -1.28}, "charges_of_unlike_sites_e": {"Ir1": 1.83, "Ir2": 1.73, "O1": -1.2, "O2": -1.59, "O3": -1.6, "O4": -1.17, "O5": -1.14, "O6": -1.11, "O7": -1.13, "O8": -1.44}, "mean_basin_volumes_Å3": {"Ba": 23.4, "Al": 3.4, "Ir": 11.3, "O": 14.3}}, "ground_state": {"method": "r²SCAN", "program": "our DFT code", "energy_above_hull_meV_per_atom": 0, "magnetic_order": "antiferromagnetic"}, "notes_on_the_results": {"notes": ["The remaining notes are on the crystal's structure and ground state.", "The ground state's band edges weren't searched for again with spin–orbit coupling, so its gap with that may be too wide.", "Without a U, the gap in r²SCAN of a compound with moments on an open d shell can be several times too narrow."]}, "run_times": {"this_property": ["Our DFT code, r²SCAN single point with Bader charges (152 atoms, 36 k-points, spin-polarised): 12 min on 32 vCPUs (AMD EPYC)."]}}